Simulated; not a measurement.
{"formula": "Hf3Pd4In", "space_group": "P4/mmm", "property": "relaxed structure and formation energy", "method": {"name": "r²SCAN", "program": "dft", "known_error": "On alloys and other crystals with few anions or none in our tests, it missed measured formation enthalpies by 0.05 eV per atom and volumes by 1.5% on average. Its competing phases and elements may have used any of our builds. Put on one zero, their energies agreed within 0.13 meV per atom in nine of ten, but about one magnetic run in fifty ended in another state."}, "notes": ["A learned potential took the relaxation's first steps, and DFT finished it. No distortion of lower symmetry was looked for, except any that an order of spins or orbitals brings, so the crystal may be unstable against one.", "The values with spin–orbit coupling rest on a further run, with no atom moved. All the others leave it out.", "The hull is built from a list of measured and predicted phases of these elements, in the same method. Most of those were relaxed by a learned potential and then loosely by DFT, which in a few left the potential's cell as it was.", "In our tests the cohesive energies of 22 transition metals missed by 0.4 eV per atom on average, and a compound carries its elements' errors in proportion.", "The states at the Fermi level are averaged over about 0.1 eV.", "A label such as Hf1 counts that element's sites, in the structure's order.", "The formation energy is relative to hcp Hf, fcc Pd (ferromagnetic in r²SCAN, unlike the real metal; the moments lower that metal by about 10 meV per Pd atom) and tetragonal In.", "Our list of phases has no other structure of this formula, so none was compared."], "values": {"formation_energy_eV_per_atom": -0.635, "energy_above_hull_meV_per_atom": 103, "cohesive_energy_eV_per_atom": 5.37, "band_gap_eV": 0.0, "states_at_fermi_level_per_eV_per_atom": 0.7, "unenhanced_sommerfeld_coefficient_mJ_per_K2_per_mol_of_atoms": 1.66, "density_g_per_cm3": 12.39, "volume_Å3_per_atom": 18.03, "magnetic_order": "none", "formation_energy_with_spin_orbit_eV_per_atom": -0.637, "band_gap_with_spin_orbit_eV": 0.0, "states_at_fermi_level_with_spin_orbit_per_eV_per_atom": 0.69, "dimensions_of_bonding": 3, "is_polar": false, "nearest_neighbours_Å": {"Hf–Pd": 2.81, "Pd–In": 2.91}, "neighbours": {"Hf1": "8 Pd at 2.81 Å and 6 Hf (2 at 3.25 and 4 at 3.33 Å)", "Hf2": "8 Pd at 2.91 Å, 2 Hf at 3.25 Å and 4 In at 3.33 Å", "Hf3": "8 Pd at 2.81 Å, 2 In at 3.25 Å and 4 Hf at 3.33 Å", "Pd": "6 Hf (4 at 2.81 and 2 at 2.91 Å), 2 In at 2.91 Å and 6 Pd (1 at 3.08, 4 at 3.33 and 1 at 3.43 Å)", "In": "8 Pd at 2.91 Å and 6 Hf (2 at 3.25 and 4 at 3.33 Å)"}, "lowest_mixture_of_other_formulas": [{"formula": "Hf2Pd2In", "space_group": "P4_2/mnm", "share_of_atoms": 0.625, "formation_energy_eV_per_atom": -0.685, "structure_is_from": "the Materials Project"}, {"formula": "Hf3Pd5", "space_group": "P4/mmm", "share_of_atoms": 0.25, "formation_energy_eV_per_atom": -0.797, "structure_is_by_analogy": true}, {"formula": "HfPd3", "space_group": "P6_3/mmc", "share_of_atoms": 0.125, "formation_energy_eV_per_atom": -0.881, "structure_is_from": "the Materials Project"}], "energy_above_that_mixture_meV_per_atom": 103}, "structure": {"cell": {"a": 4.708, "c": 6.508}, "sites": [["Hf", "1a", 0, 0, 0], ["Hf", "1b", 0, 0, 0.5], ["Hf", "1c", 0.5, 0.5, 0], ["Pd", "4i", 0, 0.5, 0.2368], ["In", "1d", 0.5, 0.5, 0.5]], "relaxed_in": "r²SCAN", "before_relaxation": {"source": "a calculated one from the Alexandria database", "space_group": "P4/mmm", "cell": {"a": 4.827, "c": 6.279}, "sites": [["Hf", "1a", 0, 0, 0], ["Hf", "1b", 0, 0, 0.5], ["Hf", "1c", 0.5, 0.5, 0], ["Pd", "4i", 0, 0.5, 0.2377], ["In", "1d", 0.5, 0.5, 0.5]]}}, "notes_on_the_results": {"notes": ["No lower state came from starting with parallel or opposed spins."]}, "run_times": {"relaxation_and_ground_state": ["The learned potential PET-MAD, first guess at the structure, which DFT may not use (8 atoms): 11 s on 4 vCPUs (Intel Xeon).", "r²SCAN single point, 12 runs: from 11 s (8 atoms, 216 k-points, light settings) to 84 s (16 atoms, 128 k-points, spin-polarised, light settings) on 4 vCPUs (Intel Xeon), summing to 7.1 min.", "r²SCAN relaxation (8 atoms, 256 k-points, 5 steps): 33 s on 4 vCPUs (Intel Xeon).", "r²SCAN relaxation (8 atoms, 640 k-points, 5 steps): 14 s on 16 vCPUs (Intel Xeon).", "r²SCAN single point with band energies (8 atoms, 294 k-points, bands at 157 k-points): 37 s on 4 vCPUs (Intel Xeon).", "r²SCAN single point with density of states (8 atoms, 180 k-points, 1,440-point k-mesh for the density of states): 24 s on 4 vCPUs (Intel Xeon).", "r²SCAN+SOC single point with density of states (8 atoms, 180 k-points, 1,440-point k-mesh for the density of states): 42 s on 16 vCPUs (Intel Xeon).", "Together these used 50 vCPU-minutes."]}}